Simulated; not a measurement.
{"formula": "V11Cr", "space_group": "Cmmm", "property": "orbital make-up of the electronic states", "method": {"name": "r²SCAN, with Löwdin's projections of the states", "program": "our DFT code", "known_error": "In our tests on 61 crystals, our DFT code and VASP agreed within 0.05 eV on a centre and 1 point on a share nine times in ten, but another choice of orbitals often changes a share by 10 to 60% of itself, and typically moves a centre by 0.1 eV, or by 0.3 for an early metal's d and 0.7 for a metal's p."}, "notes": ["Our DFT code projects the states on free atoms' orbitals, made orthogonal by Löwdin's method, and our own script averages over energy, so counts and shares are approximate.", "A shell's centre is the mean energy of the middle 80% of its filled states, over all its element's atoms, and its marks are the means around their 10% and 90% points. Its count includes its share of the bonds, so a formally empty shell has one too.", "Energies are from the Fermi level, and states are counted down to −17 eV. A shell may have gaps between its marks, so its centre is a mean and needn't be a level. Weight in a distant band can pull a mark far out, and the centre too.", "Densities of states are of both spins, and are converged to about 5%, except beside narrow peaks and in dips. Those at the Fermi level are averaged over about 0.1 eV, so beside a steep edge they take in its tail.", "The rest of the states lies in shells that aren't named, such as most elements' outer s, or in no orbital, as between the atoms. Most metals' empty p shells aren't projected on, so their neighbours' counts and shares take in part of that weight.", "The remaining notes are on the crystal's structure and ground state.", "r²SCAN puts the magnetic metals Cr, Fe and Co too low in energy beside many of their compounds, so one that has been made can seem unstable, most of all where that element is among its competing phases.", "r²SCAN can give a metal moments that are too large, or that the real one lacks, and can choose the wrong order."], "caution": "The crystal's structure or ground state is in some doubt; see the notes after the results.", "structure": {"cell": {"a": 4.219, "b": 12.65, "c": 5.959}, "sites": [["V", "2a", 0, 0, 0], ["V", "4i", 0, 0.3342, 0], ["V", "4j", 0, 0.3311, 0.5], ["V", "4l", 0, 0.5, 0.2505], ["V", "8n", 0, 0.1663, 0.2514], ["Cr", "2d", 0, 0, 0.5]], "relaxed_in": "r²SCAN", "starting_structure": "a guess, made by putting other elements into another crystal's structure, and relaxing or resizing it with learned potentials"}, "values": {"filled_shells": {"V 3d": {"electrons_per_atom": 4.0, "centre_eV": -1.4, "lower_mark_eV": -2.9, "upper_mark_eV": -0.3}, "Cr 3d": {"electrons_per_atom": 5.2, "centre_eV": -1.69, "lower_mark_eV": -3.0, "upper_mark_eV": -0.5}}, "states_at_the_fermi_level_per_eV_per_atom": 1.34, "mean_states_per_eV_per_atom_in_ranges_from_the_fermi_level": {"−1.5 to 0 eV": 1.73, "−0.3 to 0 eV": 1.53, "0 to 0.3 eV": 1.23, "0 to 1.5 eV": 0.73}, "shares_at_the_fermi_level_percent": {"V 3d": 80, "Cr 3d": 5, "the rest": 14}, "states_at_the_fermi_level_per_eV_per_atom_of_its_element": {"V 3d": 1.18, "Cr 3d": 0.84}}, "ground_state": {"method": "r²SCAN", "program": "our DFT code", "energy_above_hull_meV_per_atom": 5, "magnetic_order": "antiferromagnetic", "kind_of_order_is_decided_in_this_method": false}, "notes_on_the_results": {"notes": ["Within 1.5 eV of the Fermi level the density of states, per eV and atom and averaged over about 0.1 eV, is highest (1.97) at −0.50 eV. It stays above half of that from −1.68 to +0.33 eV, which reaches beyond those 1.5 eV. Within 1.5 eV of the Fermi level it is lowest (0.48) at +0.90 eV.", "The remaining notes are on the crystal's structure and ground state.", "The magnetic order is undecided, since the lowest states are too close to rank with confidence."]}, "run_times": {"this_property": ["Our DFT code, r²SCAN single point with density of states (24 atoms, 9×9×9 k-mesh, 16×16×16 k-mesh for the density of states, spin-polarised): 8.4 min on 16 vCPUs (AMD EPYC)."]}}